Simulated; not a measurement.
{"property": "binding of a point defect to a dislocation", "host": "Si", "host_structure": "diamond-cubic", "dislocation": "perfect screw dislocation", "burgers_vector": "1/2⟨110⟩, 3.85 Å long", "line": "⟨110⟩", "form": "glide set, reconstructed with a double period, which in r²SCAN lies 0.08 eV/Å above the lowest form found", "defect": "interstitial Cu", "series": ["Interstitials at the perfect screw dislocation (glide set) in Si, by defect", "Interstitial Cu at the dislocations of Si, by dislocation", "Interstitial Cu at the perfect screw dislocation (glide set) in diamond-cubic elements, by host"], "definition": "The defect's energy in the perfect crystal less that at its best place found at the core, each over the same cell without it, so that a positive value means attraction. The defect is defined by the atoms added and removed, and may take any shape. The main value has the Fermi level at the middle of each method's own gap, and on each side the charge that HSE06 makes stable there, among those found. The cores' own bands keep their filling.", "cell": "A periodic cell of 576 atoms, 15.4 Å long along the line, has two straight dislocations of opposite sign. Each lies 19 Å from the nearest other, and the cell was strained to cancel its mean stress, except along the line. They were begun undissociated, and the cell is too small for widely split partials. One dislocation takes the defect.", "method": "Plane-wave PAW DFT in our DFT code, at 0 K, with no vibrations or spin–orbit coupling. Every run has a cutoff of 330 eV (the middle of its fade, and below the program's default for many elements) and Gaussian smearing of 0.01 eV. r²SCAN relaxed the structures, at its own lattice. The values in HSE06 and a dielectric-dependent r²SCAN hybrid (8.5% exact exchange, which is 1/ε∞ in r²SCAN) are single points on those. Each supercell's energy follows our DFT code's search for lower electronic states, magnetic ones included. The reference is a perfect supercell of 576 atoms with the same length along the line. Forces are under 0.02 eV/Å, at the k-point (¼, ¼, ¼). Charged cells have Kumagai and Oba's correction, with r²SCAN's static permittivity (a mean of 11.7), and the two cells are aligned by the potential at the atoms farthest from the cores. A charge counts only where our own test finds its carriers bound to the defect, and not spread through the cell or along a core. A carrier that only a hybrid's own relaxation would trap is missed.", "search": "At the core the learned potential PET-MAD made 96 relaxations, from unlike hollows and other places and from random leaps. At each charge of the main search another learned potential relaxed 76 starts. In 128 more in all, the interstitial had changed places with a near atom. DFT relaxed 14 structures: the lowest of those, and at other charges its own lowest. The perfect crystal was searched likewise, with 7 in DFT.", "known_errors": "This kind of calculation missed its small check against measurements. In Si, r²SCAN binds neutral O 44% and neutral B 90% more strongly than measured, and neutral Au 53% more weakly, though measurements average over sites. A weaker check of sites, mostly against images of nitride alloys, passed with 9 of 10: in eight cases in GaN, AlN and diamond (four from one experiment) r²SCAN puts the solute on the observed side of the core, as its size alone would, and in GaN it picks the dislocation that gathers more Al, but not the one that gathers more Mg. Binding energies in other hosts, and the charge levels, are unchecked. In 15 repeats, a cell with 1.8 times the atoms changed r²SCAN's binding by 0.025 eV (3%) on average, and by up to 0.08 eV (20%) for a charged dopant in GaAs. In 5, a longer line changed it by 0.016 eV (1%) on average. In 29 random cases, two searches from different seeds, one twice as wide and neither with exchanges of atoms, gave main values within 0.05 eV in 25. For a vacancy and an interstitial in SiC they differed by 0.6 and 0.7 eV (19 and 66%). In 6 cases the energy at some charge differed by over 0.1 eV, so the other charges and the levels are less sure. On 67 bindings in 14 semiconductors, r²SCAN in VASP differed by 0.024 eV (2%) on average, and at most by 0.18 eV (43%), for Cu in InP. That leaves out five in which VASP ended in another spin state, and those in which it gave no value. In 58 tests of r²SCAN, PBEsol and RPBE on small cells, these settings gave forces within 0.5% of those at 600 eV with the default cores.", "doubts": ["Some of these results are doubtful; see the notes after them."], "charge": {"at_the_core": 1, "in_the_perfect_crystal": 1}, "binding_energy_eV": {"r²SCAN": 0.54, "HSE06": 0.55, "dielectric-dependent r²SCAN hybrid": 0.53}, "agreement": "All find attraction. They span 0.02 eV, or 4% of their mean size.", "by_charge": {"+3": {"r²SCAN at the core": "leaves holes in a band", "r²SCAN in the perfect crystal": "leaves holes in a band"}, "+1": {"r²SCAN at the core": "6 Si at 2.40–2.73 Å, 0.0 μB", "r²SCAN in the perfect crystal": "10 Si at 2.42–2.75 Å, 0.0 μB", "binding_eV": {"r²SCAN": 0.54, "HSE06": 0.55}}, "0": {"r²SCAN at the core": "6 Si at 2.37–2.83 Å, 1.0 μB", "r²SCAN in the perfect crystal": "10 Si at 2.42–2.74 Å, 1.0 μB", "binding_eV": {"r²SCAN": 0.77, "HSE06": 0.83}}, "−1": {"r²SCAN at the core": "8 Si at 2.44–3.02 Å, 0.0 μB, but not stable while the clean core is neutral, so the core itself may hold these carriers", "r²SCAN in the perfect crystal": "10 Si at 2.41–2.75 Å, 0.0 μB"}}, "charge_levels": {"about": "Transitions between the charges that count, in eV above the perfect crystal's valence edge, so with no shallow, hydrogen-like ones. HSE06 has only the charges that r²SCAN makes stable in or near its gap, at the core or in the crystal. The core's are given only within the window in which the clean core stays neutral, as judged by the clean array's bands and by opening a bond to trap two carriers.", "r²SCAN": {"crystal's_gap": 0.77, "in_the_perfect_crystal": {"+1/0": 0.66}, "window": [0.21, 0.57], "at_the_core": {"+1/0": 0.42}, "binding_eV_with_the_Fermi_level_at_the_window's_ends": [0.54, 0.69]}, "HSE06": {"crystal's_gap": 1.15, "in_the_perfect_crystal": {"+1/0": 1.05}, "window": [0.22, 0.95], "at_the_core": {"+1/0": 0.77}, "binding_eV_with_the_Fermi_level_at_the_window's_ends": [0.55, 0.73]}}, "by_place": {"about": "r²SCAN's binding at each unlike place that it relaxed, with the charge +1 there and in the perfect crystal.", "columns": ["x from the core's middle (Å)", "y", "the clean site's volume (% over the crystal's)", "nearest atoms", "binding (eV)"], "rows": [[-0.8, 0.5, 4.7, "6 Si at 2.40–2.73 Å", 0.54], [5.0, 1.0, 0.2, "9 Si at 2.37–2.96 Å", 0.25]]}, "structures_in_r²SCAN": {"about": "Of the main states. Atoms are given in Å from the guest, with z along the line, and at the core y normal to {111}. The crystal's nearest neighbours are 2.36 Å apart. An interstitial's clean site is the six nearest atoms of the clean cell. A Löwdin charge depends on its basis, and suits only a comparison of the two places.", "clean_core": {"period_ang": 7.7, "in_7.70_ang_of_line": {"rings_of_3_4_5_or_7_atoms": {"5": 4, "7": 8}, "atoms_without_their_four_usual_neighbours": {}}, "shortest_and_longest_bonds_ang": {"Si–Si": [2.29, 2.52]}, "least_and_greatest_bond_angle_deg": [92, 126]}, "at_the_core": {"ang_from_the_core's_middle": 1.0, "clean_site's_Voronoi_volume_percent_over_the_crystal's": 4.7, "electron's_potential_energy_at_the_clean_site_over_the_far_atoms'_eV": -0.14, "nearest_atoms": "6 Si at 2.40–2.73 Å", "host_atoms_that_moved_over_0.3_bonds": 0, "Lowdin_charge_e": 0.78, "moment_added_to_the_cell_muB": 0.0, "charge_correction_eV": 0.06, "atoms": ["Cu 0.00 0.00 0.00", "Si 1.60 -1.12 1.39", "Si 1.62 -1.08 -1.40", "Si -0.01 -0.02 2.68", "Si 0.04 0.06 -2.69", "Si -1.96 -0.86 -1.65", "Si 0.15 2.18 1.63", "Si -3.09 -0.07 0.29", "Si -0.98 2.98 -0.31", "Si -2.13 -0.91 2.34", "Si 0.13 2.37 -2.36", "Si -1.92 -3.19 -1.02", "Si 2.35 2.96 1.01", "Si -3.21 2.27 -0.02", "Si 1.47 -3.43 1.52", "Si 3.74 -0.15 -1.54", "Si -0.78 -4.03 1.01", "Si 1.45 -3.33 -2.20", "Si 3.64 -0.17 2.18"]}, "in_the_perfect_crystal": {"nearest_atoms": "10 Si at 2.42–2.75 Å", "host_atoms_that_moved_over_0.3_bonds": 0, "Lowdin_charge_e": 0.88, "moment_added_to_the_cell_muB": 0.0, "charge_correction_eV": 0.06, "atoms": ["Cu 0.00 0.00 0.00", "Si -2.29 -0.81 0.00", "Si 1.15 -0.81 1.98", "Si 1.15 -0.81 -1.98", "Si 0.01 2.43 0.00", "Si -2.23 1.58 0.00", "Si -1.11 -1.58 -1.94", "Si -1.12 -1.58 1.94", "Si 1.13 1.58 -1.94", "Si 1.13 1.59 1.94", "Si 2.24 -1.58 0.00"]}}, "notes_on_the_results": {"doubts": ["With the guest taken out again, the dislocation relaxed up to 0.46 eV below the clean cell in r²SCAN. In every method such a fall is taken off the binding of each state whose core has changed in that way, which the main one's hasn't. A state that is only about halfway there is unsure by the whole fall, and a level includes any difference between its two charges' falls."]}, "run_times": ["r²SCAN relaxation of the host alone in the dipole's cell, with a search for lower electronic states, in our DFT code (576 atoms): 301 s on 32 vCPUs (AMD EPYC).", "a search of a defect's sites and shapes, with the learned potential PET-MAD, 2 runs (576 atoms): 319 to 360 s each on 16 vCPUs (AMD EPYC, Intel Xeon).", "r²SCAN relaxation of the defect in the dipole's cell, with a search for lower electronic states, in our DFT code, 14 runs (577 atoms): 35 to 101 s each on one H100.", "relaxations with a learned potential, and not DFT, 16 runs (577 atoms): 5 to 19 s each on one shared H100.", "r²SCAN relaxation of the host after the guest has left, in the dipole's cell, with a search for lower electronic states, in our DFT code (576 atoms): 25 s on one H100.", "HSE06 single point of the defect in the dipole's cell, with a search for lower electronic states, in our DFT code, 3 runs (577 atoms): 57 to 83 s each on one H100.", "HSE06 single point of the host alone in the dipole's cell, with a search for lower electronic states, in our DFT code (576 atoms): 44 s on one H200.", "r²SCAN relaxation of carriers that the clean core traps, in the dipole's cell, with a search for lower electronic states, in our DFT code, 2 runs (576 atoms): 362 to 719 s each on 32 vCPUs (AMD EPYC).", "dielectric-dependent r²SCAN hybrid single point of the defect in the dipole's cell, with a search for lower electronic states, in our DFT code (577 atoms): 68 s on one H100.", "dielectric-dependent r²SCAN hybrid single point of the host alone in the dipole's cell, with a search for lower electronic states, in our DFT code (576 atoms): 59 s on one H200.", "r²SCAN relaxation of the host alone in the perfect supercell, with a search for lower electronic states, in our DFT code (576 atoms): 321 s on 32 vCPUs (AMD EPYC).", "r²SCAN relaxation of the defect in the perfect supercell, with a search for lower electronic states, in our DFT code, 7 runs (577 atoms): 444 to 915 s each on 32 vCPUs (AMD EPYC).", "HSE06 single point of the defect in the perfect supercell, with a search for lower electronic states, in our DFT code, 2 runs (577 atoms): 55 to 62 s each on one H200.", "HSE06 single point of the host alone in the perfect supercell, with a search for lower electronic states, in our DFT code (576 atoms): 47 s on one H100.", "HSE06 single point of the defect in the perfect supercell, with a search for lower electronic states, in our DFT code (577 atoms): 107 s on one H100.", "dielectric-dependent r²SCAN hybrid single point of the defect in the perfect supercell, with a search for lower electronic states, in our DFT code (577 atoms): 69 s on one H200.", "dielectric-dependent r²SCAN hybrid single point of the host alone in the perfect supercell, with a search for lower electronic states, in our DFT code (576 atoms): 56 s on one H200."]}